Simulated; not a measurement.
{"formula": "Sr2FeAuO6", "space_group": "C2/m", "property": "magnetocrystalline anisotropy and orbital moments", "method": {"name": "r²SCAN with spin–orbit coupling, in the projected form, by second variation", "program": "dft", "known_error": "On insulators with first-row d³ or high-spin d⁵ ions in our tests, it missed the measured anisotropy by up to 0.35 meV per magnetic atom. On eight of those in the DFT code, second variation missed by up to 0.13 meV, which was half of that crystal's measured value, and gave the wrong sign for one with a tiny anisotropy. r²SCAN has no unique form for spins that can tilt. On 60 random magnets with small cells, in the DFT code but with older PAW data and coarser k-meshes, the spin–orbit part in its multicollinear form, which we trust less, differed from the projected form's by a median of 21%, and had the other sign for 6. In the projected form, second variation came within 10% of self-consistent runs for 56 of the 58 of those that had both."}, "notes": ["Spin–orbit coupling is added to the collinear state by second variation. In r²SCAN the spin moments within atomic spheres are Fe ±3.62 μB. This calculation leaves out the U, so its moments and gap differ from the ground state's. Without spin–orbit coupling, and on a rough k-mesh, the gap is about 0.9 eV.", "With so heavy an element, second variation can be a third off a self-consistent result.", "An element's sites are numbered as they come in the structure.", "The remaining notes are on the crystal's structure and ground state.", "In our tests on oxides, the gap in r²SCAN with a U missed measured ones by 0.5 eV on average, and was about as often too wide as too narrow.", "r²SCAN+U can choose the wrong magnetic order, or give one to a crystal that really has none."], "caution": "Some of these results are doubtful; see the notes after them.", "values": {"anisotropy_constant_MJ_per_m3": 0.041, "anisotropy_energy_meV_per_magnetic_atom": 0.032, "easy_axis": "b", "hard_axis": "[0.43 0 1]", "direction_is_clear_of_the_known_error": false, "orbital_moments_μB": {"spins along b": {"Fe": 0.012, "O1": 0.009, "O2": 0.004}, "spins along [2 0 −1]": {"Fe": 0.013, "O1": 0.003, "O2": 0.007}}}, "structure": {"cell": {"a": 9.668, "b": 5.559, "c": 5.653, "beta": 125.79}, "sites": [["Sr", "4i", 0.2501, 0, 0.7536], ["Fe", "2a", 0, 0, 0], ["Au", "2d", 0, 0.5, 0.5], ["O", "4i", 0.2474, 0, 0.3094], ["O", "8j", 0.0341, 0.2484, 0.7862]], "relaxed_in": "r²SCAN+U (U = 2.5 eV on Fe)", "starting_structure": "a calculated one from the Alexandria database"}, "ground_state": {"method": "r²SCAN+U", "program": "dft", "energy_above_hull_meV_per_atom": 73, "magnetic_order": "antiferromagnetic"}, "notes_on_the_results": {"notes": ["In the calculated order, spins are parallel out to 5.56 Å, and opposed in half of the Fe–Fe pairs at 5.58 Å and in all at 5.65 Å. The real crystal's pattern can be another.", "The easiest direction comes out as b. Spins along [2 0 −1] cost 0.0319 meV per magnetic atom more, and along [0.43 0 1], the hardest, 0.0964. The barrier between the first two is K = 0.041 MJ/m³, to within about 0.016 from the k-points and their smearing. K is less than semilocal functionals usually miss by in an insulator, so which direction is easier isn't settled.", "In meV per magnetic atom, the energy along [2 0 −1] less that along b is made of +0.0314 from spin–orbit coupling in second variation and +0.0005 from the dipolar fields between the atoms (without a sample's shape). Half the change in each element's spin–orbit energy is Sr −0.0042, Fe +0.0158, Au +0.0117, O +0.0031. That splits what two elements cause together equally between them, and would add up to the first part if second order were exact.", "Orbital moments are means over a site's atoms, projected on orthogonalised (Löwdin) atomic orbitals, in second variation, and positive where parallel to the atom's spin.", "The dipolar part is summed over the spin density of the run without spin–orbit coupling. It leaves out each atom's field on itself, taking an atom to be all the points that lie nearest to it. With touching spheres as the atoms, it would be +0.0018 meV per magnetic atom, in place of +0.0005.", "In its projected form, r²SCAN sees the spin density only along the direction that is being tested, so a tilt of the spins away from that direction has no exchange field.", "The finest k-mesh has 600 points, with a smearing of 0.05 eV. The directions are compared by their free energies at that smearing. The PAW data and the cutoff, of 594 eV, are the defaults of the DFT code.", "The anisotropy is for 0 K, and includes the dipolar energy. We haven't tested the orbital moments against measurements. The anisotropy belongs to the distorted crystal, and can be quite different in space group R-3, with which the relaxation began.", "The remaining notes are on the crystal's structure and ground state.", "The crystal's relaxation began in space group R-3 with 10 atoms in the primitive cell, and didn't keep that symmetry."]}, "run_times": {"this_property": ["r²SCAN single point, 2 runs (20 atoms, spin-polarised): 15 s (32 k-points) and 26 s (75 k-points) on 8 vCPUs (Intel Xeon).", "NumPy and SciPy, dipolar sum over the spin density: 10 s on 8 vCPUs (Intel Xeon).", "r²SCAN single point with force-theorem magnetic anisotropy, continued from the converged state (20 atoms, 75 k-points, 600-point k-mesh for the non-self-consistent bands, spin-polarised): 6.0 min on 8 vCPUs (Intel Xeon).", "Together these used 55 vCPU-minutes."]}}